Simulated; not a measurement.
{"formula": "InAlSb2", "space_group": "P-4m2", "property": "band gap's change with temperature", "method": {"name": "the non-adiabatic theory of Allen, Heine and Cardona, with r²SCAN's electrons and harmonic phonons from displaced atoms in a supercell, and a learned potential's thermal expansion", "program": "VASP 6.6.1, with our DFT code for the Born charges, the electronic permittivity and the expansion's effect on the gap; UPET 0.3.1 for the learned potentials; phonopy 4.13.0 to test the phonons; and our own scripts for the force constants, the longest polar waves, Fröhlich's estimate and the expansion", "known_error": "In our tests on tetrahedral group IV, III–V and II–VI semiconductors, 12 slopes near 300 K were typically 12% off measurement, mostly too gentle, and 15 zero-point shifts 40% off (most against the values in Miglio et al., arXiv:2011.12765), mostly too large in size, but other crystals may err far more: in LiH the method missed nearly all of the gap's measured fall from 0 to 300 K."}, "notes": ["Each shift, and each change of the cell, is from the static crystal, whose atoms are at rest. A band edge's shift is positive upward in energy. The edges' wave vectors are the ground state's, and a real or warm crystal may order its valleys otherwise. Excitons, spin–orbit coupling and the phonons' anharmonicity are left out.", "The thermal expansion is by the quasi-harmonic approximation to first order, in the learned potential PET-OMAD, on a structure that the potential relaxed and DFT didn't. Its strains are put on the cell that is given, and DFT gives their effect on the gap.", "Such potentials' expansions are typically 10 to 20% off measurement, and sometimes far more, and they often err on which axis expands more.", "The phonons were calculated in one supercell, of 64 atoms and with one wave vector for its electrons, and interpolated to a mesh of 28×28×20, with a correction for longer polar waves.", "With Sb, spin–orbit coupling can change an edge and its shift.", "The vibrations are calculated without rVV10, in the cell that was relaxed with it.", "Fröhlich's binding, αħω, is what the field of the polar phonons alone would give a carrier at its band edge, and is only for comparison. Its mass is the square of the mean of √m over directions and over the edge's bands, a polar phonon's energy from the edge.", "The gap at 300 K is the ground state's gap without spin–orbit coupling plus the shift, so it has that gap's error.", "The remaining notes are on the crystal's structure and ground state.", "Without spin–orbit coupling, a narrow gap in r²SCAN+rVV10 of a compound of Sb, Te, Hg or Tl can be too wide as well as too narrow.", "With spin–orbit coupling a gap in r²SCAN+rVV10 is usually too narrow, so it needn't be nearer the real one than the gap without."], "caution": "Some of these results are doubtful; see the notes after them.", "values": {"slope_at_300_K_meV_per_K": -0.36, "zero_point_shift_meV": -39, "shift_at_300_K_meV": -121, "change_from_0_to_300_K_meV": -82, "band_gap_at_300_K_in_r²SCAN+rVV10_eV": 0.88, "by_vibrations_at_a_fixed_lattice": {"slope_at_300_K_meV_per_K": -0.31, "zero_point_shift_meV": -30, "shift_at_300_K_meV": -105}, "by_thermal_expansion": {"slope_at_300_K_meV_per_K": -0.04, "zero_point_shift_meV": -9, "shift_at_300_K_meV": -16}, "valence_edge_at_a_fixed_lattice": {"at": "Γ", "slope_at_300_K_meV_per_K": 0.15, "zero_point_shift_meV": 15, "shift_at_300_K_meV": 50}, "conduction_edge_at_a_fixed_lattice": {"at": "R", "slope_at_300_K_meV_per_K": -0.17, "zero_point_shift_meV": -15, "shift_at_300_K_meV": -55}, "frohlich_coupling": {"hole": 0.12, "electron": 0.092}, "frohlich_binding_meV": {"hole": 3, "electron": 2}, "frohlich_mass_m_e": {"hole": 0.27, "electron": 0.15}, "mean_electronic_permittivity": 12.0, "mean_static_permittivity": 13.7, "mean_polar_phonon_meV": 26, "mean_phonon_meV": 20, "rms_displacement_along_one_axis_pm": {"Al": {"0 K": 5.5, "300 K": 11.1}, "In": {"0 K": 4.3, "300 K": 11.7}, "Sb": {"0 K": 4.0, "300 K": 10.6}}, "volume_change_in_a_learned_potential_percent": {"0 K": 0.29, "300 K": 0.34}, "axes_change_at_300_K_in_a_learned_potential_percent": {"a": 0.02, "c": 0.3}}, "structure": {"cell": {"a": 4.476, "c": 6.34}, "sites": [["In", "1a", 0, 0, 0], ["Al", "1c", 0.5, 0.5, 0.5], ["Sb", "2g", 0, 0.5, 0.2669]], "relaxed_in": "r²SCAN+rVV10", "starting_structure": "a calculated one from the Materials Project"}, "ground_state": {"method": "r²SCAN+rVV10", "program": "our DFT code", "energy_above_hull_meV_per_atom": 8, "band_gap_eV": 1.0, "band_gap_with_spin_orbit_eV": 0.78, "magnetic_order": "none"}, "notes_on_the_results": {"notes": ["A second learned potential, PET-MAD, gives its own expansion, likewise of a structure that it relaxed, which moves the gap by −7 meV at 0 K and −12 meV at 300 K, with a slope of −0.032 meV/K.", "Halving that mesh moves the shifts at 0 and 300 K by 2 and 0 meV, and the slope by 0.01 meV/K.", "Another valley lies close to the conduction edge, and may shift differently.", "In VASP's runs for the vibrations, the gap between the wave vectors of the ground state's edges is 1.01 eV before any shift.", "The remaining notes are on the crystal's structure and ground state.", "The crystal lies 8 meV per atom above another structure of this formula, one from Alexandria in space group I-42d."]}, "run_times": {"this_property": ["Our DFT code, r²SCAN single point (4 atoms, 245 k-points): 6 s on 4 vCPUs (AMD EPYC).", "Our DFT code, r²SCAN DFPT permittivity and Born charges with their ground state (4 atoms, 245 k-points, further k-points of its own for the field's response): 38 s on 4 vCPUs (Intel Xeon).", "The learned potential PET-OMAD, relaxation, and quasi-harmonic phonons in supercells (4-atom unit cell): 65 s on 4 vCPUs (AMD EPYC).", "Our DFT code, r²SCAN+rVV10 single point, 7 runs (4 atoms, 294 k-points): 7 to 9 s each on 4 vCPUs (AMD EPYC), summing to 53 s.", "Our DFT code, r²SCAN+rVV10 single point with band energies, 10 runs (4 atoms): from 4 s (72 k-points, bands at 13 k-points) to 10 s (245 k-points, bands at 42 k-points) on 4 vCPUs (AMD EPYC), summing to 79 s.", "The learned potential PET-MAD, relaxation, and quasi-harmonic phonons in supercells (4-atom unit cell): 95 s on 4 vCPUs (AMD EPYC)."]}}